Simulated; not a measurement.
{"formula": "KSrUCl6", "space_group": "P-31c", "property": "electric field gradients and quadrupole couplings", "method": {"name": "r²SCAN+U (U = 1 eV on uranium)", "program": "dft", "known_error": "In our tests on 74 crystals, none a known magnet or with a U, 83 quadrupole couplings lay typically 10% from the measured ones, but small ones can be far off, and in four salts with nearly degenerate d orbitals Fe's Mössbauer splittings were mostly 1.6 to 3 times too large."}, "notes": ["The gradients are for atoms at rest. Vzz is the tensor's principal value of largest size. A coupling is the size of eQVzz/h, for the isotope's tabulated quadrupole moment Q (Stone, IAEA, INDC(NDS)-0833, 2021).", "Spin–orbit coupling is left out, which can move the gradients at and beside U. In our tests it moved some heavy elements' by next to nothing, and Bi's in Bi₂Se₃ by over half.", "The gradients are those of the magnetic state, whose order, uneven filling of the orbitals or slight distortion can give a site a gradient or an asymmetry that the structure's symmetry forbids. Where it makes a site's atoms differ, the largest is given. An NQR line leaves out the hyperfine field of that order, which would split it.", "The remaining notes are on the crystal's structure and ground state.", "The ground state's moments on uranium are the spins alone, without the orbital moments that spin–orbit coupling brings. The real moments on uranium, and their order, may be quite different, or they may vanish.", "In our tests on UO₂, CeO₂ and CeF₃, the gap in r²SCAN+U was about 1 to 3 eV too narrow (against the measured gaps in Chen and Kaltsoyannis, J. Phys. Chem. C 126, 11426, 2022; Lukens et al., Chemical Science, 2023; and Itoh et al., Journal of Luminescence, 2009).", "With spin–orbit coupling a gap in r²SCAN+U is usually too narrow, so it needn't be nearer the real one than the gap without.", "r²SCAN+U can choose the wrong magnetic order, or give one to a crystal that really has none."], "caution": "The crystal's structure or ground state is in some doubt; see the notes after the results.", "structure": {"cell": {"a": 7.466, "c": 12.885}, "sites": [["K", "2b", 0, 0, 0], ["Sr", "2c", "1/3", "2/3", 0.25], ["U", "2d", "2/3", "1/3", 0.25], ["Cl", "12i", 0.0121, 0.3664, 0.6317]], "relaxed_in": "r²SCAN+U (U = 1 eV on uranium)", "starting_structure": "a calculated one from the Alexandria database"}, "values": {"sites": {"K": {"Vzz_1e21_V_per_m2": 0.37, "asymmetry": 0.0, "isotope": "39K", "quadrupole_coupling_size_MHz": 0.539, "highest_NQR_line_MHz": 0.269}, "Sr": {"Vzz_1e21_V_per_m2": 2.21, "asymmetry": 0.0, "isotope": "87Sr", "quadrupole_coupling_size_MHz": 16.3, "highest_NQR_line_MHz": 2.71}, "U": {"Vzz_1e21_V_per_m2": null}, "Cl": {"Vzz_1e21_V_per_m2": -3.14, "asymmetry": 0.61, "Vzz_axis": "at 84° to its shortest bond (to U)", "isotope": "35Cl", "quadrupole_coupling_size_MHz": 6.2, "highest_NQR_line_MHz": 3.28}}}, "ground_state": {"method": "r²SCAN+U", "program": "dft", "energy_above_hull_meV_per_atom": 55, "magnetic_order": "ferromagnetic", "kind_of_order_is_decided_in_this_method": false}, "notes_on_the_results": {"notes": ["In 10²¹ V/m², Vzz comes out as +7.84 (asymmetry 0.00) at U. That isn't given as a value, since the f shell may be partly filled, and this calculation can't be relied on for which of its orbitals are filled.", "By Löwdin's projections, Cl's p orbital along the axis of Vzz holds 1.88 electrons, and the two across it 1.82 each on average. These counts move charge from anions to cations, so they compare only between sites with like neighbours, and to about 0.03 electron. In our tests an imbalance of under 0.2 electron followed the gradient poorly.", "The remaining notes are on the crystal's structure and ground state.", "The magnetic order is undecided, since the lowest states are too close to rank with confidence. The spins lie 7.5 Å or more apart and hardly couple, so they would be paramagnetic at all but the lowest temperatures.", "The electrons with a U may settle in several states, and this is the lowest that a search found in this cell."]}, "run_times": {"this_property": ["r²SCAN+U single point with electric field gradients (18 atoms, 75 k-points, spin-polarised): 35 s on 16 vCPUs (Intel Xeon).", "r²SCAN+U single point (18 atoms, 75 k-points, spin-polarised): 37 s on 16 vCPUs (Intel Xeon).", "Together these used 19 vCPU-minutes."]}}